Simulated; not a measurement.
{"formula": "CsFePdF6", "space_group": "P312", "property": "band gap", "method": {"name": "HSE06, without phonons or spin–orbit coupling", "program": "dft", "known_error": "In our tests on 44 magnetic insulators of 3d metals, HSE06 missed the measured gap, mostly an edge of absorption, by 0.7 eV on average, and was usually too wide."}, "notes": ["The least direct gap is taken within one spin.", "HSE06's band edges were sought on its k-mesh, at points where the ground state's bands lie at or near their edges, and where its own levels pointed to a narrower gap. So a place that symmetry doesn't fix is usually taken from those bands, and is only rough.", "Excitations within a partly filled d shell can absorb light far below this gap.", "Coordinates of k are in the reciprocal axes of the conventional cell.", "The remaining notes are on the crystal's structure and ground state.", "r²SCAN+U can choose the wrong magnetic order, or give one to a crystal that really has none."], "caution": "The crystal's structure or ground state is in some doubt; see the notes after the results.", "values": {"band_gap_eV": 4.14, "gap_type": "between opposite spins", "valence_top_at": "Γ", "conduction_bottom_at": "near k = (0.65, −0.32, 0.04)", "least_direct_gap_eV": 4.17, "least_direct_gap_at": "Γ", "sizes_of_the_largest_moments_within_atomic_spheres_μB": {"Fe": 4.13, "Pd": 1.47}}, "structure": {"cell": {"a": 5.583, "c": 6.417}, "sites": [["Cs", "1a", 0, 0, 0], ["Fe", "1d", "1/3", "2/3", 0.5], ["Pd", "1f", "2/3", "1/3", 0.5], ["F", "6l", 0.0309, 0.393, 0.6705]], "relaxed_in": "r²SCAN+U (U = 2.5 eV on Fe)", "starting_structure": "a calculated one from the Alexandria database"}, "ground_state": {"method": "r²SCAN+U", "program": "dft", "energy_above_hull_meV_per_atom": 43, "band_gap_eV": 2.36, "magnetic_order": "ferrimagnetic", "kind_of_order_is_decided_in_this_method": false}, "notes_on_the_results": {"notes": ["The valence top is in the minority spin, and the conduction bottom in the other.", "The remaining notes are on the crystal's structure and ground state.", "The crystal lies 43 meV per atom above another structure of this formula, one from our own calculations in space group Imma.", "The magnetic order is undecided, since the lowest states are too close to rank with confidence."]}, "run_times": {"this_property": ["HSE06 single point with band energies (9 atoms, 4×4×4 k-mesh, bands at 2 k-points, spin-polarised): 77 s on 16 vCPUs (Intel Xeon)."]}}